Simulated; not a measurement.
{"formula": "Y6CrGe2S14", "space_group": "P1", "property": "band gap", "method": {"name": "HSE06, without phonons or spin–orbit coupling", "program": "dft", "known_error": "In our tests on 44 magnetic insulators of 3d metals, HSE06 missed the measured gap, mostly an edge of absorption, by 0.7 eV on average, and was usually too wide."}, "notes": ["Whether the gap is direct is judged in the zone of the magnetic cell, which is twice as large as the crystal's primitive cell and folds its bands.", "HSE06 can open a false gap in a magnetic chalcogenide, pnictide or intermetallic compound of V, Cr, Fe, Co or Ni that is really a metal, or make a real gap far too wide: in one of our tests three times the measured one.", "The remaining notes are on the crystal's structure and ground state.", "r²SCAN can choose the wrong magnetic order, or give one to a crystal that really has none."], "structure": {"cell": {"a": 5.897, "b": 9.684, "c": 9.783, "alpha": 60.57, "beta": 89.49, "gamma": 89.98}, "sites": [["Y", "1a", 0, 0, 0], ["Y", "1a", 0.0007, 0.5028, 0.9211], ["Y", "1a", 0.492, 0.6438, 0.1419], ["Y", "1a", 0.4914, 0.7239, 0.5634], ["Y", "1a", 0.4941, 0.2177, 0.64], ["Y", "1a", 0.9953, 0.0859, 0.414], ["Cr", "1a", 0.8036, 0.865, 0.7743], ["Ge", "1a", 0.4229, 0.1938, 0.1124], ["Ge", "1a", 0.9138, 0.5305, 0.4463], ["S", "1a", 0.0387, 0.1076, 0.6816], ["S", "1a", 0.0411, 0.7663, 0.6316], ["S", "1a", 0.0559, 0.7067, 0.0396], ["S", "1a", 0.2629, 0.9568, 0.2553], ["S", "1a", 0.2636, 0.3434, 0.1999], ["S", "1a", 0.2673, 0.2852, 0.8769], ["S", "1a", 0.2864, 0.5266, 0.4508], ["S", "1a", 0.5565, 0.0167, 0.52], ["S", "1a", 0.5723, 0.9601, 0.923], ["S", "1a", 0.5731, 0.6222, 0.8788], ["S", "1a", 0.7563, 0.3838, 0.3554], ["S", "1a", 0.756, 0.7674, 0.3046], ["S", "1a", 0.7545, 0.4383, 0.6818], ["S", "1a", 0.7948, 0.1974, 0.1097]], "relaxed_in": "r²SCAN", "starting_structure": "a calculated one from the Materials Project"}, "values": {"band_gap_eV": 1.75, "gap_type": "indirect", "least_direct_gap_eV": 1.82}, "ground_state": {"method": "r²SCAN", "program": "dft", "energy_above_hull_meV_per_atom": 16, "band_gap_eV": 0.62, "magnetic_order": "antiferromagnetic"}, "run_times": {"this_property": ["HSE06 single point with band energies (46 atoms, 8 k-points, bands at 6 k-points, spin-polarised): 6.6 min on 32 vCPUs (AMD EPYC)."]}}